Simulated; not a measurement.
{"formula": "HfO2", "space_group": "P2_12_12", "property": "band gap", "method": {"name": "HSE06, without phonons or spin–orbit coupling, but for the values that name the coupling", "program": "dft", "known_error": "In our tests on crystals other than halides to which it gave 4 to 6 eV, HSE06 missed 14 measured band gaps by 0.4 eV on average, nearly always too narrow, and 28 edges of absorption by as much, either way."}, "notes": ["The change that spin–orbit coupling makes to the gap is from HSE06 made self-consistent with it.", "Coordinates of k are in the reciprocal axes of the conventional cell."], "structure": {"cell": {"a": 5.007, "b": 5.251, "c": 4.959}, "sites": [["Hf", "4c", 0.2344, 0.2181, 0.2282], ["O", "2a", 0, 0, 0.9341], ["O", "2b", 0, 0.5, 0.0326], ["O", "4c", 0.2175, 0.8553, 0.3987]], "relaxed_in": "r²SCAN", "starting_structure": "a calculated one from the Materials Project"}, "values": {"band_gap_eV": 5.77, "gap_type": "indirect", "valence_top_at": "zone-boundary point k = (0, 0, 0.5)", "conduction_bottom_at": "Γ", "least_direct_gap_eV": 5.84, "least_direct_gap_at": "zone-boundary point k = (0, 0, 0.5)", "band_gap_with_spin_orbit_eV": 5.77, "least_direct_gap_with_spin_orbit_eV": 5.85}, "measured": ["Measured on HfO2 (phase not stated): band gap 5.8 eV (approximate value).", "Measured on HfO2 (amorphous): band gap 5.7 eV (electron energy loss spectroscopy).", "Measured on HfO2 (phase not stated): smallest direct gap 5.9 eV.", "Measured on HfO2 (monoclinic, P21/c): smallest direct gap 5.61 eV (powder, 300 K, diffuse reflectance)."], "ground_state": {"method": "r²SCAN", "program": "dft", "energy_above_hull_meV_per_atom": 81, "band_gap_eV": 4.73, "band_gap_with_spin_orbit_eV": 4.73, "magnetic_order": "none"}, "notes_on_the_results": {"notes": ["The remaining notes are on the crystal's structure and ground state.", "The crystal lies 81 meV per atom above another structure of this formula, a measured one (COD 1528988) in space group P2_1/c."]}, "run_times": {"this_property": ["HSE06 single point with band energies (12 atoms, 36 k-points, bands at 5 k-points): 12 s on 16 vCPUs (AMD EPYC).", "HSE06 single point (12 atoms, 36 k-points): 9 s on 16 vCPUs (AMD EPYC).", "HSE06+SOC single point (12 atoms, 36 k-points): 75 s on 16 vCPUs (AMD EPYC).", "Together these used 26 vCPU-minutes."]}}